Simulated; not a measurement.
{"series": "Guests making the same hops into vacancies of amorphous Ti₃₅Al₁₅N₅₀, in which only the guest changes", "guest": "Al", "host": "amorphous Ti₃₅Al₁₅N₅₀", "what": "One Al atom on a site of Ti, hopping into a vacancy of that site's element beside it. A real glass needn't diffuse by vacancies, which can close up, above all when it's warm.", "method": "Plane-wave PAW DFT in our DFT code, in neutral cells at the host's own lattice, with a Gaussian smearing of 0.1 eV and no vibrational terms. r²SCAN relaxed the atoms to about 0.025 eV/Å, and ran climbing-image elastic bands to 0.06, at the one k-point (¼, ¼, ¼) and without the program's default test that a top has only one unstable direction. Its energies are single points with a search for lower electronic states, on a shifted 2×2×2 mesh, with a smooth cutoff centred on 510 eV, and are extrapolated to no smearing. PBEsol and RPBE have the same structures, scaled to the host's volume in that functional, with no relaxation or search of their own, so a very low barrier can come out negative. They start from r²SCAN's state, or for a foreign guest from V to Ni afresh, with a moment on it.", "search": "The learned potential PET-MAD-S 1.6 tried 24 random vacancies, each with up to three of its nearest like atoms. 23 stayed open at both ends of a hop with a barrier, and each took its easiest such hop. r²SCAN ran 12 of them for the host's own atom, and these are among those that it confirmed. So they aren't a fair sample of all its sites, and probably favour that atom over a guest. A guest starts from that atom's band. The potential also relaxed three bowed paths for it, and r²SCAN ran the lowest that went another way, if that was about as low. Other neighbours' hops, and the vacancy's way back round the guest, weren't tried.", "definitions": "The substitution energy is that of exchanging a host atom for the guest, with both elements as reservoirs. It and the binding count from any lower state to which the host relaxed once its atom was put back (host_settled_by_eV). A vacancy's formation energy is against its own element too. The binding is positive where the guest makes the vacancy cheaper to form. The barrier is the path's top over its start. The activation over the host's own atom is the guest's barrier, less that atom's on the same hop and less the binding. An element's reference is its crystal, relaxed in each functional: face-centred cubic Al; hexagonal close-packed Ti. A rate is (kT/h) exp(−barrier/kT), with that prefactor assumed, for a guest that is already at the start. It ignores the hop back, and so is no rate of diffusion. Neighbours lie within 0.45 Å of the sum of the two covalent radii. Charges and volumes are Bader's, and are null where the program warned of unstable basins at or beside the guest, and for Be, whose charges proved erratic. Moments are Hirshfeld's, and in a host that is otherwise no magnet a small one on the cell alone may be an artefact. atoms_near lists those within 3.6 Å of the guest, by their x, y and z from it in Å. band is at the one k-point, and gives each image's distance of the guest from its start in Å, and its energy in eV. Of the other bands, an unfinished one was usually stopped as too high, so its top is no saddle, and one to no well ends under 0.05 eV below its top. band's_warnings are the program's own codes. estimated_change_at_a_relaxed_volume_eV comes from the pressures and the bulk modulus, and isn't included in any value.", "lab_check": "This sort of host hasn't been checked. In metallic glasses, changes between guests in the main method's mean activation over the host's own atom missed those in measured activation energies of diffusion by 105% of their size.", "known_errors": "Sites differ, and one guest's barriers in one host scatter by a median 60% of their mean. A missed path leaves a barrier too high. Twice as many bowed paths from another seed moved 48 barriers by a mean of 0.000 eV (0.0% of their mean size). Going from the one k-point to the mesh moved 1309 barriers of voids and vacancies by a mean of 0.05 eV (5% of their mean size), and a 3×3×3 mesh then moved 16 voids' barriers by a mean of 0.02 eV (1% of their mean size). VASP's r²SCAN, on the same structures, differed from 23 barriers by a mean of 0.005 eV (0.5% of their mean size). The test of a top's order left 13 voids' barriers unchanged, 12 of them in metallic glasses. Three more, in trial cells of nitrides, gave no comparison, as the repeat found a lower start. No larger cell was tried.", "the_host": {"cells": "3 periodic cells with no surface, chosen from four or five for a low energy and no strong Bragg peak, though so small a cell can be partly ordered or demixed. Learned potentials quenched them from the melt (NEP89, under 1 GPa, at about 400 K/ps; PET-MAD-S 1.6 at about 200 K/ps), with springs to keep hot anions from pairing. The learned PET-MAD-S 1.6 annealed each briefly and kept whichever of 430 or more local disturbances, swaps of unlike atoms among them, lowered it, and r²SCAN relaxed it to about zero stress. Such a glass can still settle further, and a deposited film can be more porous, less pure or crystalline.", "atoms_in_a_cell": {"Al": 18, "N": 60, "Ti": 42}, "in_r²SCAN_without_spin": {"density_g_cm3": 4.16, "one_cell's_rough_bulk_modulus_GPa": 170, "states_at_the_Fermi_level_per_eV_and_atom": 0.29, "mean_Bader_charges_e": {"Al": 2.34, "N": -1.94, "Ti": 1.77}}}, "over_the_hops": {"on_Ti_sites": {"substitution_energy_eV": {"count": 4, "mean": {"r²SCAN": 1.07, "PBEsol": 1.24, "RPBE": 1.07}, "r²SCAN's_range": [0.8, 1.41], "r²SCAN's_standard_error": 0.13, "methods'_agreement_beyond_0.05_eV": {"on_each_member's_sign": {"agree": 4, "disagree": 0}, "on_each_pair's_order": {"agree": 5, "disagree": 0, "too_close_to_tell": 1}}}, "binding_to_the_vacancy_eV": {"count": 3, "mean": {"r²SCAN": -0.03, "PBEsol": -0.01, "RPBE": -0.05}, "r²SCAN's_range": [-0.28, 0.23], "r²SCAN's_standard_error": 0.15, "methods'_agreement_beyond_0.05_eV": {"on_each_member's_sign": {"agree": 2, "disagree": 0, "too_close_to_tell": 1}, "on_each_pair's_order": {"agree": 3, "disagree": 0}}}, "barrier_eV": {"count": 4, "mean": {"PBEsol": 0.4, "RPBE": 0.36}, "r²SCAN's_range": [0.17, 0.78], "r²SCAN's_standard_error": 0.16, "methods'_agreement_beyond_0.05_eV": {"on_each_member's_sign": {"agree": 4, "disagree": 0}, "on_each_pair's_order": {"agree": 5, "disagree": 0, "too_close_to_tell": 1}}}, "activation_over_the_host's_own_atom_eV": {"count": 3, "mean": {"r²SCAN": -0.24, "PBEsol": -0.37, "RPBE": -0.26}, "r²SCAN's_range": [-0.11], "r²SCAN's_standard_error": 0.11, "methods'_agreement_beyond_0.05_eV": {"on_each_member's_sign": {"agree": 3, "disagree": 0}, "on_each_pair's_order": {"agree": 2, "disagree": 0, "too_close_to_tell": 1}}}}}, "hops": [{"hop": 1, "cell": 1, "between_sites_of": "Ti", "barrier_eV": {"r²SCAN": 0.17, "PBEsol": 0.16, "RPBE": 0.15}, "end_over_start_eV": {"r²SCAN": -1.85, "PBEsol": -1.48, "RPBE": -1.8}, "substitution_energy_eV": {"r²SCAN": 0.97, "PBEsol": 1.2, "RPBE": 1.02}, "binding_to_the_vacancy_eV": {"r²SCAN": -0.03, "PBEsol": -0.02, "RPBE": -0.04}, "activation_over_the_host's_own_atom_eV": {"r²SCAN": -0.11, "PBEsol": -0.22, "RPBE": -0.18}, "barrier_of_the_host's_own_atom_eV": {"r²SCAN": 0.31, "PBEsol": 0.4, "RPBE": 0.37}, "vacancy's_formation_energy_with_no_guest_eV": {"r²SCAN": 3.22, "RPBE": 2.9}, "log10_of_the_hop's_rate_per_s": {"100 °C": {"r²SCAN": 10.6, "PBEsol": 10.8, "RPBE": 10.8, "spread": 0.2}, "400 °C": {"r²SCAN": 11.9, "PBEsol": 12.0, "RPBE": 12.0, "spread": 0.1}}, "in_r²SCAN": {"with_no_vacancy": {"distance_from_the_site_Å": 0.2, "neighbours": {"N": {"count": 4, "shortest_Å": 1.85, "mean_Å": 1.9}, "Ti": {"count": 5, "shortest_Å": 2.73, "mean_Å": 2.85}}, "charge_e": 2.48, "volume_Å³": 4.1, "moment_μB": 0.0}, "at_the_start": {"neighbours": {"N": {"count": 4, "shortest_Å": 1.87, "mean_Å": 1.92}, "Ti": {"count": 4, "shortest_Å": 2.74, "mean_Å": 2.79}}, "charge_e": 2.48, "volume_Å³": 4.4, "moment_μB": 0.0, "cell's_moment_μB": 0.8, "atoms_near": "N -0.70 -1.17 -1.28; N -0.09 1.69 0.81; N -0.39 -1.02 1.64; N 1.96 -0.11 0.24; Ti -1.22 -2.41 0.43; Ti 1.76 1.73 1.20; Ti 1.59 -1.18 1.97; Ti -0.39 0.69 2.77; Al -0.22 -0.64 -3.09; N -3.09 0.90 -0.88; N 1.72 0.70 2.86; N 0.81 0.89 -3.25; Ti 3.16 1.06 -0.98; Al -2.52 -1.34 -2.10; Ti 3.05 -1.84 -0.23"}, "at_the_top": {"neighbours": {"N": {"count": 3, "shortest_Å": 1.84, "mean_Å": 1.88}, "Ti": {"count": 4, "shortest_Å": 2.71, "mean_Å": 2.86}}, "charge_e": 2.46, "volume_Å³": 4.8, "moment_μB": 0.0, "atoms_near": "N 0.26 1.64 0.80; N -0.32 -1.28 -1.30; N -0.10 -1.07 1.62; N 2.43 -0.20 0.28; Ti -0.81 -2.55 0.43; N -2.58 0.73 -0.87; Ti 0.00 0.60 2.82; Ti 2.12 1.59 1.15; Ti 1.90 -1.24 1.91; Al 0.18 -0.75 -3.11; Al -2.13 -1.43 -2.13; N -2.71 -2.24 0.21; N 1.20 0.78 -3.28; N 2.07 0.61 2.86"}, "moving_most_across_the_top": "the guest", "at_the_end": {"neighbours": {"Al": {"count": 1, "shortest_Å": 2.84, "mean_Å": 2.84}, "N": {"count": 4, "shortest_Å": 1.8, "mean_Å": 1.88}, "Ti": {"count": 3, "shortest_Å": 2.74, "mean_Å": 2.92}}, "charge_e": 2.49, "volume_Å³": 4.0, "moment_μB": 0.0, "cell's_moment_μB": 0.5}, "jump_Å": 2.84, "neighbours_left_behind": 7, "other_atoms_that_moved_over_1_Å": ["N 1.2"], "band": [[0.0, 0.0], [0.4, 0.18], [1.1, -0.65], [1.3, -0.89], [1.3, -1.06], [1.4, -1.09], [1.4, -0.99], [1.5, -1.0], [1.8, -0.84], [2.4, -1.22], [2.8, -1.82]], "moved_with_spin": false, "rise_in_the_cell's_pressure_from_start_to_top_GPa": -0.01, "estimated_change_at_a_relaxed_volume_eV": {"barrier": 0.0}}}, {"hop": 2, "cell": 1, "between_sites_of": "Ti", "barrier_eV": {"PBEsol": 0.5, "RPBE": 0.48}, "end_over_start_eV": {"PBEsol": -0.78, "RPBE": -0.73}, "substitution_energy_eV": {"r²SCAN": 1.41, "PBEsol": 1.41, "RPBE": 1.35}, "binding_to_the_vacancy_eV": {"r²SCAN": 0.23, "PBEsol": 0.16, "RPBE": 0.15}, "activation_over_the_host's_own_atom_eV": {"r²SCAN": -0.46, "PBEsol": -0.64, "RPBE": -0.48}, "barrier_of_the_host's_own_atom_eV": {"r²SCAN": 0.92, "PBEsol": 0.98, "RPBE": 0.81}, "log10_of_the_hop's_rate_per_s": {"100 °C": {"r²SCAN": 3.5, "PBEsol": 6.1, "RPBE": 6.5, "spread": 3.0}, "400 °C": {"r²SCAN": 8.0, "PBEsol": 9.4, "RPBE": 9.6, "spread": 1.6}}, "host_settled_by_eV": {"r²SCAN": 0.12}, "in_r²SCAN": {"with_no_vacancy": {"distance_from_the_site_Å": 0.3, "neighbours": {"Al": {"count": 1, "shortest_Å": 2.66, "mean_Å": 2.66}, "N": {"count": 3, "shortest_Å": 1.91, "mean_Å": 1.93}, "Ti": {"count": 3, "shortest_Å": 2.83, "mean_Å": 3.06}}, "charge_e": 2.29, "volume_Å³": 5.5, "moment_μB": 0.0, "cell's_moment_μB": 0.9}, "at_the_start": {"neighbours": {"Al": {"count": 2, "shortest_Å": 2.56, "mean_Å": 2.59}, "N": {"count": 3, "shortest_Å": 1.93, "mean_Å": 1.99}, "Ti": {"count": 4, "shortest_Å": 2.87, "mean_Å": 3.09}}, "charge_e": 2.24, "volume_Å³": 5.8, "moment_μB": 0.0, "atoms_near": "N 0.75 0.59 1.68; N -0.45 1.11 -1.58; N 1.54 -1.37 -0.10; Al -1.80 -1.81 -0.21; Al 2.40 -0.19 1.01; Ti 0.62 -2.43 -1.39; N -1.76 2.07 0.99; Ti -0.91 -0.30 -2.86; Ti -1.09 2.89 -0.87; Ti -1.37 1.16 2.72; N 0.85 -1.27 -3.13; N 0.11 -2.69 2.23"}, "at_the_top": {"neighbours": {"Al": {"count": 1, "shortest_Å": 2.57, "mean_Å": 2.57}, "N": {"count": 3, "shortest_Å": 1.88, "mean_Å": 1.97}, "Ti": {"count": 4, "shortest_Å": 2.81, "mean_Å": 3.01}}, "charge_e": 2.32, "volume_Å³": 5.3, "moment_μB": 0.0, "atoms_near": "N -1.23 0.79 -1.19; N 1.19 -1.46 0.22; N 0.30 0.34 2.09; N 1.21 1.79 -1.13; Al 1.93 -0.55 1.61; Ti 0.21 -2.68 -0.83; Ti -1.57 -0.76 -2.37; N 0.30 -1.58 -2.53; Al -2.29 -1.86 0.55; Al 1.92 2.32 0.54; Ti -1.64 2.60 -0.33; Ti -1.48 0.61 2.76; N -2.31 1.74 1.46; Ti -0.20 2.00 -2.60; N 3.09 0.83 1.05"}, "moving_most_across_the_top": "the guest", "at_the_end": {"neighbours": {"N": {"count": 4, "shortest_Å": 1.84, "mean_Å": 1.91}, "Ti": {"count": 3, "shortest_Å": 2.71, "mean_Å": 2.76}}, "charge_e": 2.47, "volume_Å³": 4.2, "moment_μB": 0.0}, "jump_Å": 2.12, "neighbours_left_behind": 5, "other_atoms_that_moved_over_1_Å": [], "band": [[0.0, 0.0], [0.0, -0.01], [0.0, 0.01], [0.0, 0.01], [0.1, 0.2], [0.1, 0.24], [0.3, 0.3], [0.9, 0.64], [1.8, -0.46], [2.1, -0.7]], "band's_warnings": ["neb_end_point"], "moved_with_spin": false, "rise_in_the_cell's_pressure_from_start_to_top_GPa": 0.25, "estimated_change_at_a_relaxed_volume_eV": {"barrier": 0.0}}}, {"hop": 3, "cell": 2, "between_sites_of": "Ti", "barrier_eV": {"r²SCAN": 0.19, "PBEsol": 0.28, "RPBE": 0.14}, "end_over_start_eV": {"r²SCAN": -2.31, "PBEsol": -2.04, "RPBE": -2.15}, "substitution_energy_eV": {"r²SCAN": 1.1, "PBEsol": 1.41, "RPBE": 1.07}, "binding_to_the_vacancy_eV": {"r²SCAN": -0.28, "PBEsol": -0.18, "RPBE": -0.28}, "activation_over_the_host's_own_atom_eV": {"r²SCAN": -0.15, "PBEsol": -0.26, "RPBE": -0.11}, "barrier_of_the_host's_own_atom_eV": {"r²SCAN": 0.62, "PBEsol": 0.72, "RPBE": 0.52}, "vacancy's_formation_energy_with_no_guest_eV": {"r²SCAN": 2.84, "PBEsol": 3.07, "RPBE": 2.36}, "log10_of_the_hop's_rate_per_s": {"100 °C": {"r²SCAN": 10.3, "PBEsol": 9.1, "RPBE": 11.1, "spread": 2.0}, "400 °C": {"r²SCAN": 11.7, "PBEsol": 11.0, "RPBE": 12.1, "spread": 1.1}}, "in_r²SCAN": {"with_no_vacancy": {"distance_from_the_site_Å": 0.4, "neighbours": {"N": {"count": 4, "shortest_Å": 1.86, "mean_Å": 1.88}, "Ti": {"count": 7, "shortest_Å": 2.69, "mean_Å": 2.81}}, "charge_e": 2.48, "volume_Å³": 3.7, "moment_μB": 0.0, "cell's_moment_μB": 1.7}, "at_the_start": {"neighbours": {"N": {"count": 4, "shortest_Å": 1.8, "mean_Å": 1.91}, "Ti": {"count": 6, "shortest_Å": 2.65, "mean_Å": 2.79}}, "charge_e": 2.46, "volume_Å³": 4.0, "moment_μB": 0.0, "cell's_moment_μB": 0.9, "atoms_near": "N 0.77 1.34 -0.92; N -1.54 -0.51 -1.03; N 0.51 -1.86 -0.09; N -1.09 1.34 1.00; Ti -0.65 0.87 -2.42; N -1.82 -0.89 1.82; Ti -0.52 0.33 2.66; N 1.36 1.01 2.14; Ti -1.48 -2.22 0.58; Ti 0.47 2.65 0.71; Ti -0.19 -2.06 -1.90; Ti -2.94 0.41 0.60; N 0.46 -0.67 -3.18; Al 3.02 0.61 1.24; Al 1.11 2.90 -1.80"}, "at_the_top": {"neighbours": {"Al": {"count": 1, "shortest_Å": 2.72, "mean_Å": 2.72}, "N": {"count": 3, "shortest_Å": 1.78, "mean_Å": 1.84}, "Ti": {"count": 5, "shortest_Å": 2.82, "mean_Å": 2.91}}, "charge_e": 2.45, "volume_Å³": 4.5, "moment_μB": 0.0, "cell's_moment_μB": 0.6, "atoms_near": "N -0.06 1.47 -1.00; N -0.24 -1.81 -0.14; N 0.49 0.84 1.65; N -2.38 -0.45 -1.04; Al 2.31 0.64 1.27; N -2.06 1.61 0.91; Ti -0.45 2.71 0.67; Ti -1.31 0.50 2.49; Ti -1.49 0.92 -2.29; Ti -1.06 -1.97 -1.91; N 2.95 0.35 -0.49; Ti -2.29 -1.98 0.52; N -0.37 -0.57 -3.15; N -2.68 -0.69 1.80; Al 0.20 3.07 -1.85"}, "moving_most_across_the_top": "the guest", "at_the_end": {"neighbours": {"N": {"count": 4, "shortest_Å": 1.83, "mean_Å": 1.87}, "Ti": {"count": 3, "shortest_Å": 2.84, "mean_Å": 2.95}}, "charge_e": 2.5, "volume_Å³": 3.9, "moment_μB": 0.0, "cell's_moment_μB": 0.0}, "jump_Å": 2.79, "neighbours_left_behind": 8, "other_atoms_that_moved_over_1_Å": [], "band": [[0.0, 0.0], [0.3, 0.06], [0.9, 0.21], [1.3, -0.19], [1.4, -0.83], [1.5, -0.98], [1.7, -1.51], [1.9, -1.7], [2.2, -1.5], [2.6, -2.11], [2.8, -2.3]], "moved_with_spin": false, "rise_in_the_cell's_pressure_from_start_to_top_GPa": 0.43, "estimated_change_at_a_relaxed_volume_eV": {"barrier": 0.0}}}, {"hop": 4, "cell": 3, "between_sites_of": "Ti", "no_binding": "The guest's places with and without the vacancy are 1.3 Å apart, so the difference between two sites might count as binding.", "doubts": ["Some of these results are doubtful; see the notes after them."], "barrier_eV": {"r²SCAN": 0.78}, "end_over_start_eV": {"r²SCAN": 0.73, "PBEsol": 0.55, "RPBE": 0.61}, "substitution_energy_eV": {"r²SCAN": 0.8, "PBEsol": 0.93, "RPBE": 0.83}, "barrier_of_the_host's_own_atom_eV": {"r²SCAN": 0.59, "PBEsol": 0.45, "RPBE": 0.56}, "vacancy's_formation_energy_with_no_guest_eV": {"r²SCAN": 2.75, "PBEsol": 3.31, "RPBE": 2.3}, "log10_of_the_hop's_rate_per_s": {"100 °C": {"r²SCAN": 2.4, "PBEsol": 4.0, "RPBE": 3.9, "spread": 1.6}, "400 °C": {"r²SCAN": 7.3, "PBEsol": 8.2, "RPBE": 8.2, "spread": 0.9}}, "in_r²SCAN": {"with_no_vacancy": {"distance_from_the_site_Å": 0.0, "neighbours": {"Al": {"count": 2, "shortest_Å": 2.64, "mean_Å": 2.68}, "N": {"count": 5, "shortest_Å": 1.9, "mean_Å": 2.0}, "Ti": {"count": 2, "shortest_Å": 2.83, "mean_Å": 2.88}}, "charge_e": 2.51, "volume_Å³": 3.7, "moment_μB": 0.0, "cell's_moment_μB": 0.8}, "at_the_start": {"neighbours": {"Al": {"count": 1, "shortest_Å": 2.67, "mean_Å": 2.67}, "N": {"count": 4, "shortest_Å": 1.84, "mean_Å": 1.9}, "Ti": {"count": 2, "shortest_Å": 2.9, "mean_Å": 3.03}}, "charge_e": 2.5, "volume_Å³": 4.1, "moment_μB": 0.0, "cell's_moment_μB": 0.1, "atoms_near": "N -0.80 -1.40 -0.90; N 1.76 0.70 -0.17; N 0.39 -0.13 1.87; N -0.69 1.63 -0.76; Al 1.60 1.34 1.66; Ti 1.27 2.48 -0.80; Al -2.62 -1.14 -1.15; Ti -0.29 -1.11 -2.95; Al -1.82 2.66 0.32; N -1.88 1.77 2.01; Al -0.99 -0.69 3.05; N -3.38 -0.01 0.14; N 1.58 -2.28 -2.01; Ti 1.59 -1.54 2.63; N 1.25 3.09 1.10; Ti 0.11 -3.20 -1.48; N 0.04 -3.52 0.47; Ti 3.39 0.42 -1.06"}, "at_the_top": {"neighbours": {"Al": {"count": 1, "shortest_Å": 2.75, "mean_Å": 2.75}, "N": {"count": 3, "shortest_Å": 1.83, "mean_Å": 1.86}, "Ti": {"count": 4, "shortest_Å": 3.01, "mean_Å": 3.1}}, "charge_e": 2.48, "volume_Å³": 4.5, "moment_μB": 0.0, "cell's_moment_μB": 0.3, "atoms_near": "N -1.41 -0.89 -0.75; N 1.28 1.32 -0.16; N -0.05 0.40 1.87; N 0.96 -1.32 -1.83; Al 1.04 1.95 1.64; N -1.19 2.42 -0.86; N -0.42 -2.90 0.46; Ti -0.42 -2.58 -1.48; Ti -0.80 -0.46 -2.90; Ti 1.13 -0.92 2.75; N 2.38 -1.49 1.34; Ti 0.70 3.07 -0.80; Ti 2.91 1.08 -1.08; Al -3.14 -0.47 -1.07; Al -1.49 -0.03 3.02; Ti -2.25 -2.41 0.92; Ti 1.23 -3.13 1.17"}, "moving_most_across_the_top": "the guest", "at_the_end": {"neighbours": {"Al": {"count": 1, "shortest_Å": 2.83, "mean_Å": 2.83}, "N": {"count": 4, "shortest_Å": 1.86, "mean_Å": 1.97}, "Ti": {"count": 4, "shortest_Å": 2.85, "mean_Å": 3.02}}, "charge_e": 2.5, "volume_Å³": 4.2, "moment_μB": 0.0, "cell's_moment_μB": 0.9}, "jump_Å": 1.17, "neighbours_left_behind": 2, "other_atoms_that_moved_over_1_Å": [], "band": [[0.0, 0.0], [0.0, 0.02], [0.0, 0.04], [0.0, 0.03], [0.1, 0.14], [0.5, 0.59], [0.8, 0.77], [1.2, 0.73]], "moved_with_spin": false, "rise_in_the_cell's_pressure_from_start_to_top_GPa": 0.12, "estimated_change_at_a_relaxed_volume_eV": {"barrier": 0.0}}, "notes_on_the_results": {"doubts": ["The end lies under 0.05 eV below the top, on the band or in the single points, so the guest may fall straight back."]}}], "run_times": ["r²SCAN relaxations and elastic bands in our DFT code, for a hop into a vacancy, 4 runs (119 atoms): 36 to 44 s each on one H200.", "searches for lower electronic states, and single points in r²SCAN, PBEsol and RPBE, in our DFT code, 10 runs (119 to 120 atoms): 34 to 180 s each on one H200.", "a search for paths on the learned potential PET-MAD-S 1.6, 4 runs (119 atoms): 630 to 933 s each on 4 vCPUs (AMD EPYC).", "r²SCAN relaxations and elastic bands in our DFT code, for a hop into a vacancy, 4 runs (119 atoms): 277 to 607 s each on 16 vCPUs (AMD EPYC, Intel Xeon).", "r²SCAN relaxations in our DFT code, of a guest on the host's site, 4 runs (120 atoms): 117 to 151 s each on 8 vCPUs (AMD EPYC, Intel Xeon).", "searches for lower electronic states, and single points in r²SCAN, PBEsol and RPBE, in our DFT code, 5 runs (120 atoms): 869 to 3,743 s each on 16 vCPUs (AMD EPYC, Intel Xeon).", "r²SCAN relaxation of an element's crystal in our DFT code, 2 runs (1 to 2 atoms): 6 to 12 s each on 8 vCPUs (AMD EPYC).", "PBEsol relaxation of an element's crystal in our DFT code, 2 runs (1 to 2 atoms): 5 to 8 s each on 8 vCPUs (AMD EPYC).", "RPBE relaxation of an element's crystal in our DFT code, 2 runs (1 to 2 atoms): 6 to 8 s each on 8 vCPUs (AMD EPYC).", "searches for lower electronic states, and single points in r²SCAN, PBEsol and RPBE, in our DFT code (120 atoms): 42 s on one H100."]}